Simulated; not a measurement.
{"step": "CH3OH* → CH2OH* + H*", "covered_by": "(MeCp)*, 3 in the cell, or 1.9 a nm²", "abbreviations": {"MeCp": "methylcyclopentadienyl, C6H7"}, "face": "Ru(0001)", "about": "Part of a network of reactions for the thermal atomic layer deposition of Ru on itself. The slab was cut from the crystal at rev-vdW-DF2's lattice (a = 2.711, c = 4.276 Å), and is 6.4 Å thick, with its lowest 50% of atoms held. In rev-vdW-DF2's tests of this slab with Cl, CO and an adatom, a finer k-mesh than the energies' moved an energy of adsorption by up to 0.01 eV (0.5%), a wider cell (where the site was the same) by 0.01 eV (0.6%), and more held layers by 0.07 eV (3.3%), where the percentages are of those energies' mean size.", "method": "Plane-wave PAW DFT in our DFT code. rev-vdW-DF2 made the structures and vibrations, from starts that learned potentials proposed, and r²SCAN+rVV10, optB88-vdW and RPBE are single points on those structures. optB88-vdW is close kin to rev-vdW-DF2, so their agreement shows little. RPBE has no dispersion, so it binds large fragments too weakly, to the slab and to each other. A star marks what is adsorbed. Energies are electronic, with no zero-point energy unless they say so. PET-MAD ran with D3 dispersion. The slab is Ru100, with its lowest 50 atoms held, in a cell of 1.59 nm² by 22.5 Å, with a dipole correction. Its k-mesh is 2×2 shifted for structures and 3×3 shifted for energies, which are extrapolated from a Gaussian smearing of 0.2 eV. Each energy had a search for lower electronic states. rev-vdW-DF2's also tested for a magnet, and the other methods have spin only where it found one. In a bond or a structure the slab's atoms are marked (s) and the layer's (l), and z is from the slab's highest atom under the layer alone. Atoms count as bonded within 1.22 times the sum of their covalent radii plus 0.1 Å, and hollows of different stacking aren't told apart. Wavenumbers are with the slab held still, so by the reduced mass the stretch of a bond to one of its atoms is too low, by up to about half where that atom is much the lighter. The layer is held still too, so the stretch of a heavy atom's bond to one of its light atoms can be several times too low. The layer's copies are spectators, and whatever the equation names is added to them. Every structure has that same count, which stay whole on the slab but are arranged anew, and its energy is taken against the layer alone, as its own search arranged it, which needn't be the lowest way. What is added can squeeze the spectators into the rest of a small cell, which can cost more than on a wide face at this coverage. Only a metal atom that is added, bare or in a complex, may bond to spectators, and not if one of its ligands is their like. Any other bond to one counts as another species, and so as another step. Whether such a layer would form, or last at a process's temperature, isn't tested here. Each reactant and product is at its lowest found, in a cell of its own with the whole layer.", "the_layer_alone_in_rev-vdW-DF2": {"copies_by_their_bonds": {"C to 1 Ru (×5)": 2, "C to 1 Ru (×4); C to 2 Ru": 1}}, "search": "The learned potential PET-MAD began 18 scans and 40 guesses with the bonds half made, tried tops in 112 further arrangements of the spectators, and refined the lowest. DFT tried 3 of its lowest paths, and a lower one may exist. Moves between sites, of the spectators too, are taken to be faster than the step.", "known_errors": ["Against 15 barriers of small molecules on Ru, Rh, Ir and NiAl, derived from measurements (three are those of functionals that match molecular beams, one of them RPBE), the mean absolute error was 0.41 eV (46% of the mean size) in rev-vdW-DF2, 0.50 (55%) in r²SCAN+rVV10, 0.35 (39%) in optB88-vdW and 0.16 (18%) in RPBE. On average rev-vdW-DF2 put the 7 from the gas 0.56 eV (77%) too low, the 5 splittings on the surface 0.29 eV (31%) too low and the 3 recombinations 0.28 eV (22%) too high. In rev-vdW-DF2, 29 differences between them of over 0.2 eV (0.87 on average) were 58% off, and 86% had the right sign. So rev-vdW-DF2 missed our pass mark (0.2 eV and 25%, with differences under 50% off and 85% right in sign). RPBE met it. Trends between faces are barely tested. No measured case had a halogen, a precursor or a large ligand, or was on Mo or a silicide.", "That check is of clean faces. Among spectators only two values were checked, water's binding among O on Ru and CO's barrier to burning among O on Rh (with 0.44 of a layer, against the measured 0.5), and the mean absolute error was 0.18 eV (20% of the mean size) in rev-vdW-DF2, 0.33 (37%) in r²SCAN+rVV10, 0.18 (21%) in optB88-vdW and 0.27 (30%) in RPBE. These are too few for a pass.", "A lower arrangement may exist. A fragment that is no step's reactant has seldom had such a start.", "Of 161 random states and tops on covered faces, a search twice as long from another seed found one lower by over 0.1 eV for 29 (18%), by 1.12 eV at most, and only a higher one for 25. It found one for 1 of the 2 that had none.", "In 14 random cases with no spin in the narrower cells, VASP's r²SCAN+rVV10 gave the saddles' heights over their two ends within 0.008 eV of this program's on average (1.0% of their mean size), and 0.04 eV at worst."], "outcome": "The top is a saddle that was converged on DFT's forces, with a negative curvature along its mode. DFT relaxations from its two sides gave the structures before and after it. Those could stop at 0.05 eV/Å, so either may be a shelf and no true minimum.", "top_above_the_reactants_eV": {"covered": {"rev-vdW-DF2": 0.63, "r²SCAN+rVV10": 0.62, "optB88-vdW": 0.75, "RPBE": 0.88, "range": "0.26 eV, 36% of their mean size (0.13 eV without RPBE)"}, "clean": {"rev-vdW-DF2": 0.66, "r²SCAN+rVV10": 0.64, "optB88-vdW": 0.77, "RPBE": 0.88}}, "top_above_the_free_molecule_eV": {"covered": {"rev-vdW-DF2": 0.05, "r²SCAN+rVV10": -0.09, "optB88-vdW": 0.11, "RPBE": 0.95, "range": "1.04 eV, 347% of their mean size (0.20 eV without RPBE)", "signs": "differ"}, "clean": {"rev-vdW-DF2": -0.1, "r²SCAN+rVV10": -0.27, "optB88-vdW": -0.01, "RPBE": 0.76}}, "top_above_the_products_eV": {"covered": {"rev-vdW-DF2": 1.02, "r²SCAN+rVV10": 1.08, "optB88-vdW": 1.0, "RPBE": 0.81, "range": "0.27 eV, 28% of their mean size (0.08 eV without RPBE)"}, "clean": {"rev-vdW-DF2": 0.91, "r²SCAN+rVV10": 0.99, "optB88-vdW": 0.87, "RPBE": 0.81}}, "reaction_energy_eV": {"covered": {"rev-vdW-DF2": -0.38, "r²SCAN+rVV10": -0.46, "optB88-vdW": -0.25, "RPBE": 0.07, "range": "0.53 eV, 183% of their mean size (0.21 eV without RPBE)", "signs": "differ, but only by RPBE's"}, "clean": {"rev-vdW-DF2": -0.25, "r²SCAN+rVV10": -0.35, "optB88-vdW": -0.1, "RPBE": 0.07}}, "rise_of_the_top_from_the_clean_face_eV": {"rev-vdW-DF2": 0.15, "r²SCAN+rVV10": 0.18, "optB88-vdW": 0.12, "RPBE": 0.19, "range": "0.07 eV, 44% of their mean size (0.06 eV without RPBE)", "signs": "agree"}, "rates": {"about": "By transition-state theory, at kT/h over the highest in free energy of the top and the two sides, with no tunnelling, diffusion or count of equivalent paths. Where two fragments meet, a constant is per site, and is to be multiplied by both coverages. The adsorbate's atoms vibrate harmonically on a rigid slab, with imaginary modes and those under 50 cm⁻¹ raised to that, which understates the entropy of what is loosely bound. They leave out the layer's own vibrations and the entropy of its arrangements.", "°C": [200, 300, 400], "forward": {"rev-vdW-DF2_zero_point_change_to_the_top_eV": -0.16, "rev-vdW-DF2_prefactor_over_the_top_at_300_°C_per_s": "5.8e+11", "log10_rate_constant_per_s": {"rev-vdW-DF2": [6.7, 7.6, 8.2], "r²SCAN+rVV10": [6.8, 7.7, 8.3], "optB88-vdW": [5.4, 6.5, 7.3], "RPBE": [4.0, 5.4, 6.4], "range": [2.8, 2.3, 1.9], "range_without_RPBE": [1.4, 1.2, 1.0]}}, "backward": {"rev-vdW-DF2_zero_point_change_to_the_top_eV": -0.02, "rev-vdW-DF2_prefactor_over_the_top_at_300_°C_per_s": "1.2e+13", "log10_rate_constant_per_s": {"rev-vdW-DF2": [2.5, 4.4, 5.7], "r²SCAN+rVV10": [1.7, 3.8, 5.2], "optB88-vdW": [2.6, 4.5, 5.8], "RPBE": [4.6, 6.2, 7.2], "range": [2.9, 2.4, 2.0], "range_without_RPBE": [0.9, 0.7, 0.6]}}, "from_the_gas": {"about": "Of an ideal gas that is trapped at every collision, and then either leaves or takes this step, on 15 sites a nm². It assumes a free way to where the path begins, which may be a ready hole in the layer, so the real chance may be orders of magnitude lower.", "collisions_per_site_and_s_at_10_Pa": [14000.0, 13000.0, 12000.0], "log10_chance_per_collision_if_the_way_in_is_free": {"rev-vdW-DF2": [-3.7, -3.7, -3.7], "r²SCAN+rVV10": [-2.2, -2.5, -2.6], "optB88-vdW": [-4.3, -4.2, -4.1], "RPBE": [-13.3, -11.6, -10.4], "range": [11.1, 9.1, 7.8], "range_without_RPBE": [2.1, 1.7, 1.5]}}}, "in_rev-vdW-DF2": {"apart": {"CH3OH*": "O to 1 Ru", "CH2OH*": "C to 1 Ru; O to 1 Ru", "H*": "H to 3 Ru"}, "along_the_path": {"before": {"eV_against_the_top_on_the_structures_mesh": -0.63, "parting_C1–H2_Å": 1.1, "bonded": "O to 1 Ru"}, "top": {"eV_against_the_top_on_the_structures_mesh": 0.0, "parting_C1–H2_Å": 1.46, "bonded": "C to 1 Ru; H to 1 Ru"}, "after": {"eV_against_the_top_on_the_structures_mesh": -0.78, "parting_C1–H2_Å": 2.65, "bonded": "C to 2 Ru; H to 3 Ru; O to 1 Ru"}}, "at_the_top": {"bonds_to_the_slab_Å": {"C1–Ru(s)": [2.31], "H2–Ru(s)": [1.71]}, "own_bonds_Å": {"C1–H3": 1.1, "C1–H4": 1.1, "C1–O5": 1.44, "O5–H6": 0.99}, "bader_charge_e": -0.2, "bader_charges_e": {"C1": 0.28, "H2": -0.03, "H3": 0.02, "H4": 0.05, "O5": -1.05, "H6": 0.53}, "work_function_eV": {"the_layer_alone": 3.84, "with_it": 3.7}, "wavenumbers_cm-1": "943i 119 137 186 229 403 513 638 743 914 1046 1155 1289 1390 1709 2919 2989 3260", "to_the_nearest_spectators_Å": ["O5–H(l) 2.26", "H2–H(l) 2.57", "H6–H(l) 3.17"], "structure_Å": "C1 0.00 0.00 2.17; H2 -0.47 -1.04 1.25; H3 -0.48 -0.54 3.00; H4 -0.20 1.07 2.28; O5 1.43 -0.17 2.21; H6 1.63 -1.14 2.10; Ru(s) -0.63 0.04 -0.06; H(l) 2.66 1.70 2.48; H(l) -2.73 -1.65 2.30; H(l) 2.49 -4.16 2.55"}}, "notes": ["Some of the clean face's values are from a cell of another width."], "doubts": ["The barrier to getting through the layer from the gas has no estimate here, and may be what limits this step."], "run_times": ["a search for a fragment's layers with the learned potential PET-MAD (217 atoms): 6,153 s on 16 vCPUs (AMD EPYC).", "anneals by molecular dynamics, and relaxations with a learned potential, and not DFT (139 atoms): 61 s on one shared H100.", "relaxations with a learned potential, and not DFT (139 atoms): 2 s on one shared H100.", "rev-vdW-DF2 relaxation of a slab in our DFT code, 4 runs (139 atoms): 289 to 749 s each on 16 vCPUs (AMD EPYC).", "rev-vdW-DF2 single point on a slab in our DFT code, with a search for lower electronic states, 4 runs (139 to 145 atoms): 71 to 1,580 s each on 16 vCPUs (AMD EPYC, Intel Xeon).", "a search for a fragment's poses with the learned potential PET-MAD (106 atoms): 218 s on 16 vCPUs (AMD EPYC).", "a search for a step's saddles with the learned potential PET-MAD, 2 runs (106 to 145 atoms): 1,890 to 3,454 s each on 16 vCPUs (AMD EPYC, Intel Xeon).", "a search for a fragment's poses among spectators with the learned potential PET-MAD (145 atoms): 611 s on 16 vCPUs (Intel Xeon).", "rev-vdW-DF2 search for a saddle and its ends in our DFT code, with the learned potential PET-MAD choosing the steps (145 atoms): 2,500 s on 16 vCPUs (Intel Xeon).", "r²SCAN+rVV10 single point on a slab in our DFT code, with a search for lower electronic states, 2 runs (139 to 145 atoms): 377 to 1,143 s each on 16 vCPUs (AMD EPYC, Intel Xeon).", "optB88-vdW single point on a slab in our DFT code, with a search for lower electronic states, 2 runs (139 to 145 atoms): 137 to 157 s each on 16 vCPUs (Intel Xeon).", "RPBE single point on a slab in our DFT code, with a search for lower electronic states, 2 runs (139 to 145 atoms): 64 to 74 s each on 16 vCPUs (AMD EPYC).", "rev-vdW-DF2 force constants of an adsorbate by finite differences in our DFT code (145 atoms): 4,918 s on 16 vCPUs (Intel Xeon)."]}